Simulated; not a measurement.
{"formula": "Na3BP2", "space_group": "P2_1/c", "property": "point defect", "of": {"defect": "O on P's site", "site": ["P", "4e", 0.002, 0.7241, 0.3644]}, "method": {"name": "r²SCAN supercell at one k-point, searched from several starting structures in PBEsol, corrected for its size, and set against HSE06's band edges", "program": "VASP 6.6.1, with our DFT code for the band edges and the permittivity, and pydefect 0.10.1 for the correction"}, "notes": ["Charges from +1 to −1 were calculated, in a supercell of 72 atoms whose images lie 11.6 Å apart. There, at one mean-value k-point, away from Γ, VASP relaxed eleven defect structures with PBEsol, and then, with r²SCAN, the best at each charge that the defect held. A relaxation stops, often at its first step in the second functional, once it is predicted to gain under 4 meV more in the first or 8 meV in the second, and that gain is counted. One that runs out of steps may have up to 50 meV left. The size correction (after Kumagai and Oba) uses a static permittivity of 7.0 to 12.3 by axis. Of two sites it is on the one that is lowest at a charge of +1, by 0.04 eV in PBEsol. Its other charges were started only there, and on another site its levels may differ.", "The remaining notes are on the crystal's structure and ground state.", "The gap in r²SCAN is typically 20 to 30% too narrow, by our tests."], "caution": "Some of these results are doubtful; see the notes after them.", "structure": {"cell": {"a": 6.97, "b": 9.227, "c": 9.112, "beta": 110.91}, "sites": [["Na", "4e", 0.2226, 0.0258, 0.3898], ["Na", "4e", 0.2417, 0.0676, 0.9761], ["Na", "4e", 0.2628, 0.7144, 0.1823], ["B", "4e", 0.226, 0.1715, 0.6821], ["P", "4e", 0.002, 0.7241, 0.3644], ["P", "4e", 0.4475, 0.0605, 0.732]], "relaxed_in": "r²SCAN", "starting_structure": "a measured one from the Crystallography Open Database"}, "values": {"host_band_gap_eV": 2.61, "stable_charges": null, "transition_levels": [{"charges": "+1/0", "above_valence_band_eV": null, "below_conduction_band_eV": null}, {"charges": "0/-1", "above_valence_band_eV": null, "below_conduction_band_eV": null}], "formation_energy_with_fermi_level_at_valence_band_top_eV": {"+1": -0.53, "0": null, "-1": 3.64}, "formation_energy_with_fermi_level_in_mid_gap_eV": null, "growth_for_these_energies": {"favours_the_defect": "most", "chemical_potentials_from_elements_at_0_K_eV": {"O": -4.56, "P": -0.71}, "in_equilibrium_with": ["the phases into which the crystal would decompose, in its place", "solid BP from the Materials Project", "solid Na₃P from the Materials Project", "solid B₆P from the Materials Project", "solid Na₄B₂O₅ from the Materials Project"]}, "unpaired_electrons": {"+1": 0, "0": 1, "-1": 0}}, "ground_state": {"method": "r²SCAN", "program": "our DFT code", "energy_above_hull_meV_per_atom": 6, "magnetic_order": "none"}, "notes_on_the_results": {"notes": ["Aligned by the mean electrostatic potential, HSE06's valence-band top lies 0.24 eV below r²SCAN's, and its conduction-band bottom 0.06 eV above r²SCAN's, whose gap is 2.31 eV with the supercell's settings. Unless it is said below, a deep level stays put while those edges move, so its depth changes by that edge's shift.", "The charges' crossing (+1/−1) lies 2.08 eV above the valence-band top.", "At a charge of +1, it has 1 B at 1.28 Å, where P had 1 B at 1.78 Å, and one Na atom has moved 0.8 Å away from the defect's site. At a charge of −1, it has 1 B at 1.35 Å, where P had 1 B at 1.78 Å, and lies 0.7 Å off the site, and one B atom has moved 1.1 Å towards the defect's site. At a charge of 0 the defect has the localised electron. 32% of its orbital is on one B, with 25% on one P and 22% on one O nearby. The B's bond to O, of 1.28 Å, lengthens by 0.05 Å, and its bond to P, of 1.77 Å, lengthens by 0.11 Å. The angle between those two bonds closes from 178° to 142°.", "These energies put the crystal 6 meV per atom above its competing phases of other formulas, which is within the functional's error, so it is taken as level with them, which narrows the chemical potentials' range or fixes them.", "The following capture's numbers are only for information, and aren't settled, since the energy of one of its two charges isn't. At a charge of 0 the defect can capture a hole from the valence-band top, which frees 1.64 eV. The atoms then move, by 5.5 amu^½ Å in mass-weighted distance, and give 1.30 eV to phonons, so the emission peaks at 0.34 eV. Of that relaxation, 0.20 eV is the correction for the cell's size, mostly for the ions' polarisation beyond it. The motion and its forces are only those within the cell. By the forces that set off that motion, the phonons' mean energy is 56 meV, and so the Huang–Rhys factor is 23. That makes the band 0.63 eV wide at half its height in the cold, and 0.71 eV at 300 K. The two states' parabolas cross 0.02 eV up, which is the classical barrier to capture without light. Any error in HSE06's gap passes into these energies.", "At a charge of 0 the electron is loosely trapped. In our tests such ones came out up to 1.1 eV deeper than in HSE06, so that charge's energy and levels aren't settled. That charge may be the lowest in mid-gap, so the energy there isn't settled.", "These numbers aren't settled, and are only for information. The charges that came out stable are +1, 0 and −1. With the Fermi level at the valence-band top, the formation energy came out at 1.11 eV at a charge of 0. A localised carrier's energy is from an orbital of the distorted cell without it, and moves with its band edge from r²SCAN to HSE06. Counted from the valence-band top, the runs put the level (+1/0) at 1.64 eV and the level (0/−1) at 2.53 eV. In mid-gap the formation energy came out at 0.78 eV.", "O₂ is taken as no richer than at 1000 K and 1 bar, and all else is at 0 K. With the Fermi level less than 0.53 eV above the valence-band top its energy is below zero, so it would form until it had pushed the Fermi level back.", "Only the nearest neighbours are listed, so longer bonds may be left out. HSE06 often makes so wide a gap too narrow, by a few tenths of an eV or, in the widest, by over 2 eV, so levels may lie further from one edge or both than is given, and one just inside the true gap may be missed. The edges' error also passes into the formation energies of charged states, and of those with a shallow or localised carrier.", "The remaining notes are on the crystal's structure and ground state.", "An estimate puts this formula's other structure higher. It rests on a stored DFT result in our DFT code's r²SCAN+rVV10, shifted by a fit to the scale of our DFT code's r²SCAN. Only the shift depends on a structure that a learned potential relaxed."], "on_the_method": {"known_error": "Twenty donors' levels were 0.15 eV from measured ones on average, but the seven deeper than 0.1 eV were 0.4 off and the worst 1.4; formation energies were 0.5 eV off for Schottky and Frenkel pairs, nearly all in halides, and a like calculation of neutral oxygen vacancies was 0.8 eV off."}}, "run_times": {"this_property": ["Our DFT code, r²SCAN single point (24 atoms, 20 k-points): 23 s on 4 vCPUs (AMD EPYC 7R43).", "Our DFT code, HSE06 single point with band energies (24 atoms, 20 k-points, bands at 4 k-points): 3.0 min on 32 vCPUs (Intel Xeon).", "Our DFT code, r²SCAN single point with band energies (24 atoms, 40 k-points, bands at 4 k-points): 9 s on 16 vCPUs (AMD EPYC).", "Our DFT code, r²SCAN DFPT Γ-point phonons, permittivity and Born charges with their ground state (24 atoms, 24 k-points, further k-points of its own for the field's response): 60 s on 16 vCPUs (AMD EPYC).", "pydefect, finite-size charge corrections, 13 runs: 2 to 4 s each on 4 vCPUs (AMD EPYC), summing to 30 s.", "Its runs, timed or not, include those on the perfect crystal, and any on an element, but not those behind its hull of competing phases."]}}